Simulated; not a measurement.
{"formula": "MnS", "space_group": "F-43m", "property": "the electronic and static permittivities, Born charges and optical vibrations at Γ", "method": {"name": "the dielectric response, starting from the crystal as relaxed in r²SCANh", "program": "our DFT code", "run_in": "PBEsol+U", "as_run": ["Perturbation theory here doesn't take r²SCANh with spin, so the crystal was relaxed again in PBEsol+U, with a U of 3.9 eV on Mn. Its cell is then 1.1% larger, and its gap on the k-mesh is 2.82 eV."], "in_general": "Perturbation theory gives the electronic permittivity and Born charges, without dispersion corrections. Where it can't take the ground state's functional, the crystal is relaxed in another. Harmonic vibrations give the ions' part. Against measurements, r²SCAN's electronic permittivity was typically 5% off (HSE06's 2%), at worst 31% high or 66% low, and the top frequency 3%. Across 120 crystals, r²SCAN's static permittivity was typically 4% off below 20, and 21% above. Our DFT code gives the electrons' response and force constants. A repeat uses VASP. Our own scripts take slopes where VASP gives only forces or Berry phases, impose symmetry and sum rules, find the modes, and apply Gonze and Lee's formulas.", "caveats": ["In our tests on other crystals, without a U, PBEsol's electronic permittivity was typically 10% above measurement, and more at narrow gaps."]}, "notes": ["Our DFT code calculated the response to a field and the vibrations at Γ by perturbation theory in PBEsol+U, for the relaxed crystal, in its magnetic order and averaged over that order's domains."], "values": {"electronic_permittivity": 5.39, "static_permittivity": 7.9, "refractive_index": 2.321, "birefringence": 0, "lowest_optical_vibration_at_Γ_in_cm⁻¹": 284, "highest_vibration_at_Γ_without_the_longitudinal_shift_in_cm⁻¹": 284, "highest_vibration_at_Γ_with_the_longitudinal_shift_in_cm⁻¹": 343}, "structure": {"cell": {"a": 5.585}, "sites": [["Mn", "4a", 0, 0, 0], ["S", "4c", 0.25, 0.25, 0.25]], "relaxed_in": "r²SCANh", "starting_structure": "a measured one from the Crystallography Open Database"}, "notes_on_the_results": {"notes": ["Perturbation theory here doesn't take r²SCANh with spin, so the crystal was relaxed again in PBEsol+U, with a U of 3.9 eV on Mn. Its cell is then 1.1% larger, and its gap on the k-mesh is 2.82 eV. In our tests on other crystals, without a U, PBEsol's electronic permittivity was typically 10% above measurement, and more at narrow gaps.", "Electronic permittivity ε∞, with the ions held: 5.39. Well below the gap and above the vibrations, the mean gives a refractive index of 2.321.", "Born charges in e, as means over directions: Mn +1.90, S −1.90.", "Static permittivity, with the ions free and the cell held: 7.85. The ions' part comes from the vibration at 284 cm⁻¹, whose kinetic energy is 63% S and 37% Mn.", "Optical vibrations at Γ, without the longitudinal shift, in cm⁻¹: 284* (×3). Those marked * are infrared-active. With the field that a long polar wave brings, the highest frequency in any direction is 343 cm⁻¹."]}, "run_times": {"this_calculation": ["Our DFT code, PBEsol+U single point, 2 runs (8 atoms, spin-polarised): 10 s (75 k-points) and 25 s (245 k-points) on 4 vCPUs (Intel Xeon).", "Our DFT code, PBEsol+U relaxation (8 atoms, 75 k-points, spin-polarised, 4 steps): 35 s on 4 vCPUs (Intel Xeon).", "Our DFT code, PBEsol+U single point with band energies, 2 runs (8 atoms, 245 k-points, spin-polarised): 17 s (bands at 3 k-points) and 66 s (bands at 38 k-points) on 4 vCPUs (Intel Xeon).", "Our DFT code, PBEsol+U DFPT Γ-point phonons, permittivity and Born charges with their ground state (8 atoms, 75 k-points, 144-point k-mesh for the field's response in a reduced basis, spin-polarised): 6.3 min on 16 vCPUs (Intel Xeon).", "Together these used 1.9 vCPU-hours."]}}